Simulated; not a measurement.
{"formula": "Ta2S3", "space_group": "P2_1/m", "property": "Bader charges", "method": {"name": "r²SCAN, with Bader's analysis of the density", "program": "our DFT code", "known_error": "In our tests on over 100 crystals, our DFT code's and VASP's mean charges of an element differed by 0.01 e in the median, and by about 0.3 e at most, in perchlorates, where our DFT code's match a calculation with all the electrons."}, "notes": ["Sites are numbered by element in the order of the structure's list, and are given only where an element's atoms differ by 0.05 e or more.", "A Bader charge is not an oxidation state: in a salt it's usually smaller, and in an alloy it also counts how the atoms share the space.", "Our own script averages the atoms' charges, and gives any maximum of the density on a bond between two like atoms of a non-metal or metalloid to those atoms.", "Electrons between the atoms, as in an electride, count as an atom's unless the density has a maximum there.", "The values leave out spin–orbit coupling."], "structure": {"cell": {"a": 6.217, "b": 3.326, "c": 8.853, "beta": 102.96}, "sites": [["Ta", "2e", 0.1191, 0.25, 0.1373], ["Ta", "2e", 0.3159, 0.25, 0.5072], ["S", "2e", 0.5212, 0.25, 0.3002], ["S", "2e", 0.736, 0.25, 0.0137], ["S", "2e", 0.9648, 0.25, 0.6556]], "relaxed_in": "r²SCAN", "starting_structure": "a calculated one, made by putting other elements into a structure from the Materials Project or the Crystallography Open Database and relaxing it with the learned potential PET-OMat"}, "values": {"mean_charges_e": {"Ta": 1.61, "S": -1.08}, "charges_of_unlike_sites_e": {"Ta1": 1.71, "Ta2": 1.51, "S1": -1.06, "S2": -0.99, "S3": -1.18}, "mean_basin_volumes_Å3": {"Ta": 13.2, "S": 21.0}}, "ground_state": {"method": "r²SCAN", "program": "our DFT code", "energy_above_hull_meV_per_atom": 64, "magnetic_order": "none"}, "notes_on_the_results": {"notes": ["The remaining notes are on the crystal's structure and ground state.", "The crystal lies 64 meV per atom above another structure of this formula, one built by analogy with a form of Ta₃NbS₆, in space group P6_322."]}, "run_times": {"this_property": ["Our DFT code, r²SCAN single point with Bader charges (10 atoms, 480 k-points): 13 s on 16 vCPUs (AMD EPYC)."]}}